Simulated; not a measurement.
{"formula": "Ba2B6O9(OH)4", "space_group": "P2_1", "property": "the gap and the moments in a hybrid functional", "method": {"name": "a hybrid functional, starting from the crystal as relaxed in r²SCAN", "program": "dft", "settings": {"hybrid": "B3LYP"}, "run_in": "B3LYP", "as_run": ["The DFT code calculated the crystal as relaxed in r²SCAN, with no atom moved, in B3LYP, which has 20% exact exchange at every range, with parameters fitted to molecules."], "in_general": "Bands and any moments are made self-consistent in the hybrid from the ground state's magnetic order, with atoms held and without spin–orbit coupling. The less a crystal screens, the more exact exchange it needs. In our tests against 125 nonmagnetic solids' measured gaps, HSE06 was mostly nearer where PBE0 gave under 5 eV, which averaged 0.5 too wide. PBE0 was nearer above. Beyond 6.5 eV both fell short. The DFT code gives the levels and the moments, and our own scripts find the band edges among them."}, "notes": ["The DFT code calculated the crystal as relaxed in r²SCAN, with no atom moved, in B3LYP, which has 20% exact exchange at every range, with parameters fitted to molecules."], "values": {"band_gap_by_B3LYP_in_eV": 7.55}, "structure": {"cell": {"a": 6.837, "b": 8.721, "c": 8.474, "beta": 100.68}, "sites": [["Ba", "2a", 0.1952, 0, 0.2822], ["Ba", "2a", 0.2458, 0.1397, 0.7638], ["H", "2a", 0.184, 0.8017, 0.6051], ["H", "2a", 0.3228, 0.5477, 0.7381], ["H", "2a", 0.3789, 0.8387, 0.0062], ["H", "2a", 0.4416, 0.2692, 0.2095], ["B", "2a", 0.0721, 0.3544, 0.0574], ["B", "2a", 0.0955, 0.3638, 0.3667], ["B", "2a", 0.1403, 0.6344, 0.0527], ["B", "2a", 0.355, 0.5699, 0.4089], ["B", "2a", 0.367, 0.463, 0.9636], ["B", "2a", 0.4577, 0.2935, 0.4526], ["O", "2a", 0.0083, 0.5158, 0.0344], ["O", "2a", 0.0375, 0.2944, 0.2075], ["O", "2a", 0.063, 0.7747, 0.0794], ["O", "2a", 0.0823, 0.8736, 0.5573], ["O", "2a", 0.162, 0.5273, 0.3614], ["O", "2a", 0.2507, 0.2705, 0.4657], ["O", "2a", 0.2669, 0.465, 0.7924], ["O", "2a", 0.2802, 0.337, 0.039], ["O", "2a", 0.3351, 0.6137, 0.0411], ["O", "2a", 0.4087, 0.7232, 0.4078], ["O", "2a", 0.4171, 0.9459, 0.0173], ["O", "2a", 0.4879, 0.721, 0.6908], ["O", "2a", 0.4973, 0.962, 0.5481]], "relaxed_in": "r²SCAN", "starting_structure": "a measured one from the Crystallography Open Database"}, "notes_on_the_results": {"notes": ["Band gap (B3LYP): 7.55 eV, direct, at Γ. r²SCAN's own gap is 6.06 eV, and direct."]}, "run_times": {"this_calculation": ["B3LYP single point with band energies (50 atoms, 12 k-points, bands at 7 k-points): 54 s on 16 vCPUs (AMD EPYC)."]}}